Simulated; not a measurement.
{"material": "amorphous Si₇₈C₁₃N₉ at 2.483 g/cm³", "nominal_atomic_percent": {"C": 13.0, "N": 9.0, "Si": 78.0}, "how_its_cells_were_made": "Learned potentials (NEPs) cooled 6 melts of about 100 atoms (starting temperature 3200 to 3700 K) at 7.1 to 30 K/ps, at the stated density. Of several coolings of each, the amorphous one of lowest energy was annealed by the learned potential PET-MAD. The amorphous ones were 6 from the NEP fitted to PBEsol. VASP, in r²SCAN+rVV10 without spin, then relaxed each glass's atoms at 0 K. Springs hindered gas molecules from forming while it was hot. The density is an input. So fast a quench leaves far more dangling bonds than a real film has, and the composition may really crystallise or unmix.", "cell": "Number 5 of 6. One cell's values scatter about the glass's.", "atoms_in_the_cell": {"C": 13, "N": 8, "Si": 76}, "structure": {"method": "A learned potential's quench, last relaxed in r²SCAN+rVV10 by our DFT code.", "cubic_cell_side_angstrom": 11.713, "positions_angstrom": {"C": [[3.24, 7.19, 0.87], [1.4, 0.94, 9.91], [8.46, 2.87, 1.28], [1.81, 3.92, 11.0], [10.54, 0.87, 2.37], [1.67, 9.75, 9.12], [7.29, 5.45, 10.94], [0.51, 0.51, 7.08], [3.61, 0.02, 7.67], [11.4, 3.72, 1.64], [11.64, 10.75, 0.09], [4.34, 1.72, 11.24], [1.85, 1.33, 1.31]], "N": [[5.13, 5.09, 1.24], [10.32, 11.33, 9.18], [2.85, 10.71, 11.61], [10.5, 1.72, 11.25], [2.45, 4.43, 1.91], [0.5, 3.37, 8.38], [3.33, 2.91, 8.84], [3.22, 4.51, 11.06]], "Si": [[5.59, 6.14, 5.37], [1.34, 6.45, 7.07], [5.45, 0.91, 9.92], [2.87, 8.93, 6.08], [9.06, 0.63, 5.71], [1.84, 11.57, 8.38], [8.25, 4.09, 5.84], [8.27, 6.91, 10.13], [8.62, 4.25, 11.64], [10.68, 5.25, 0.6], [2.63, 0.75, 11.37], [2.22, 4.59, 3.65], [4.95, 2.34, 5.65], [4.27, 3.39, 10.26], [1.7, 2.76, 9.47], [0.7, 5.49, 10.74], [0.61, 10.35, 3.71], [5.18, 1.79, 1.29], [8.11, 4.04, 8.13], [7.62, 0.91, 10.49], [1.99, 8.49, 3.99], [7.0, 7.69, 2.14], [9.62, 5.8, 8.5], [7.83, 3.71, 2.85], [8.31, 9.11, 11.06], [10.57, 9.1, 6.75], [6.14, 6.24, 0.45], [10.14, 9.68, 0.75], [1.44, 3.26, 1.06], [4.34, 1.77, 7.95], [10.57, 11.32, 7.42], [4.46, 4.28, 4.47], [3.46, 7.24, 7.6], [9.28, 2.51, 10.21], [1.42, 9.78, 11.02], [8.66, 6.07, 2.98], [10.87, 1.44, 4.16], [8.6, 10.79, 9.44], [11.19, 7.52, 1.37], [4.03, 10.93, 5.97], [3.25, 0.94, 4.67], [5.49, 6.19, 7.76], [11.38, 2.32, 7.28], [11.32, 0.36, 10.5], [0.05, 3.68, 3.52], [7.92, 6.24, 5.13], [9.04, 11.37, 2.19], [7.5, 1.18, 1.09], [5.53, 3.86, 2.39], [7.1, 7.77, 8.27], [4.57, 7.82, 11.28], [3.4, 0.75, 2.36], [7.31, 2.22, 4.83], [0.42, 0.02, 1.71], [8.96, 7.38, 6.92], [3.61, 8.32, 2.37], [6.15, 9.4, 0.55], [5.47, 8.02, 3.93], [10.35, 9.25, 4.46], [10.25, 2.29, 1.21], [0.14, 5.09, 8.51], [3.94, 10.4, 1.28], [3.49, 5.33, 0.86], [8.37, 10.57, 4.32], [1.04, 6.46, 4.62], [6.25, 4.6, 9.5], [4.8, 10.69, 8.8], [6.23, 9.96, 5.35], [10.51, 3.52, 5.39], [1.51, 7.53, 0.14], [1.0, 8.75, 7.6], [10.72, 7.08, 3.6], [0.99, 0.43, 5.23], [3.44, 8.84, 9.32], [6.85, 10.02, 7.78], [9.15, 1.99, 8.0]]}}, "density": {"method": "It's an input.", "g_per_cm3": 2.48}, "pressure": {"method": "The static pressure at that density, in r²SCAN+rVV10 by our DFT code.", "known_error": "It was within 1.5 GPa of VASP's in 19 films. It depends on the quench, and isn't a prediction of a deposited film's stress.", "gpa": -2.3}, "thermal_conductivity": {"method": "Calculated by the harmonic theory of Allen and Feldman, in r²SCAN+rVV10 without spin, by our plane-wave PAW DFT code. That relaxed the cell's atoms again at its volume, to 0.003 eV/Å, and found its force constants by perturbation theory, at 500 eV and the k-point (¼, ¼, ¼). They were interpolated to 4×4×4 wavevectors. The long-ranged forces of the Born charges are left out in this cell, where the filled and empty levels at that k-point, which may be a defect's, lie within 0.5 eV, and the levels there are smeared by 0.05 eV. A mode's diffusivity sums its couplings to the others by the heat flux, and we gave that sum's delta function a Gaussian's standard deviation of 1.3 meV, which is four spacings of the lower half of the modes. The modes have Bose–Einstein statistics, and the structure is frozen at every temperature. Anharmonicity, the long free paths of sound waves, any electrons' heat and a film's interfaces are left out.", "known_error": "It failed its check, and can read far too low. For 17 films of silicon nitride, silicon and carbon at room temperature, it gave a median 0.7 of the measured value, and 0.4 to 1.0 for eight in ten. It told them apart no better than one constant does. Hydrogenated silicon came out at a third of the measured value, and a bulk diamond-like carbon at under a tenth. Three carbon films read 0.8 to 1.5 at room temperature, and 0.4 to 0.9 at 100 K.", "cautions": ["Some of these results are doubtful; see the notes after them."], "at_300_k_w_per_m_k": 0.789, "along_x_y_and_z_at_300_k_w_per_m_k": [0.835, 0.756, 0.776], "by_temperature_w_per_m_k": {"100 K": 0.423, "150 K": 0.589, "200 K": 0.689, "250 K": 0.75, "300 K": 0.789, "400 K": 0.833, "500 K": 0.856, "600 K": 0.869}, "notes_on_the_results": {"cautions": ["In this cell, halving or doubling the Gaussian changes the value at 300 K by 10%.", "In this cell, halving or doubling the Gaussian changes the value at 100 K by 19%."]}}, "run_times": ["r²SCAN+rVV10 relaxation, perturbation theory and Allen–Feldman sums in our DFT code (97 atoms): 553 s on 16 vCPUs (AMD EPYC)."]}